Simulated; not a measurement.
{"formula": "Cu(O2)F2", "space_group": "C2/m", "property": "a calculation that gave no result", "of": {"calculation": "magnetocrystalline anisotropy", "settings": {"functional": "r2SCAN", "self-consistent": false}}, "method": {"name": "magnetocrystalline anisotropy, for the crystal as relaxed in r²SCAN+rVV10", "program": "dft"}, "notes": ["The remaining notes are on the crystal's structure and ground state.", "A non-collinear magnetic order, of which none was calculated, may be lower.", "Without a U, the gap in r²SCAN+rVV10 of a compound with moments on an open d shell can be several times too narrow.", "r²SCAN+rVV10 can choose the wrong magnetic order, or give one to a crystal that really has none."], "caution": "The crystal's structure or ground state is in some doubt; see the notes after the results.", "structure": {"cell": {"a": 6.14, "b": 2.887, "c": 7.361, "beta": 92.48}, "sites": [["Cu", "2a", 0, 0, 0], ["O", "4i", 0.0608, 0, 0.5664], ["F", "4i", 0.3577, 0, 0.8732]], "relaxed_in": "r²SCAN+rVV10", "starting_structure": "a calculated one from the Alexandria database"}, "ground_state": {"method": "r²SCAN+rVV10", "program": "dft", "energy_above_hull_meV_per_atom": 54, "magnetic_order": "antiferromagnetic"}, "notes_on_the_results": {"notes": ["The anisotropy is not settled, since second variation couldn't be solved, and self-consistent runs alone aren't made for an order of so low a symmetry. The finest k-mesh has 84 points, with a smearing of 0.05 eV.", "The remaining notes are on the crystal's structure and ground state.", "In its magnetic order, a distortion strains the crystal by up to 0.3% and shifts atoms by up to 0.02 Å, which is averaged out in the structure that is given."]}, "run_times": {"this_calculation": ["r²SCAN single point with force-theorem magnetic anisotropy, stopped by an error (10 atoms, 84 k-points, spin-polarised): 26 s on 16 vCPUs (Intel Xeon).", "r²SCAN single point (10 atoms, 84 k-points, spin-polarised): 63 s on 4 vCPUs (Intel Xeon).", "pymatgen, Ewald sums of magnetic dipoles: 1 s on 4 vCPUs (AMD EPYC).", "Together these used 11 vCPU-minutes."]}}